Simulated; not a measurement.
{"formula": "CuAg2Zn9", "space_group": "P-1", "property": "electric field gradients and quadrupole couplings", "method": {"name": "r²SCAN", "program": "dft", "known_error": "In our tests on 74 crystals, 83 quadrupole couplings of various elements lay typically 10% from the measured ones, and within 25% four times in five, though small ones can be far off."}, "notes": ["The gradients are for atoms at rest. Vzz is the tensor's principal value of largest size. A coupling is the size of eQVzz/h, for the isotope's tabulated quadrupole moment Q (Stone, IAEA, INDC(NDS)-0833, 2021). A site's number counts its element's sites in the structure's order."], "caution": "Some of these results are doubtful; see the notes after them.", "structure": {"cell": {"a": 4.362, "b": 6.548, "c": 6.814, "alpha": 96.88, "beta": 104.08, "gamma": 105.43}, "sites": [["Cu", "1a", 0, 0, 0], ["Ag", "2i", 0.3172, 0.4127, 0.2108], ["Zn", "1g", 0, 0.5, 0.5], ["Zn", "2i", 0.0847, 0.2993, 0.7906], ["Zn", "2i", 0.1339, 0.9011, 0.6702], ["Zn", "2i", 0.3938, 0.7877, 0.028], ["Zn", "2i", 0.5151, 0.7984, 0.4648]], "relaxed_in": "r²SCAN", "starting_structure": "a calculated one from the Alexandria database"}, "values": {"sites": {"Cu": {"Vzz_1e21_V_per_m2": 2.5, "asymmetry": 0.77, "Vzz_axis": "at 59° to its shortest bond (to Zn)", "isotope": "63Cu", "quadrupole_coupling_size_MHz": 13.3, "highest_NQR_line_MHz": 7.28}, "Ag": {"Vzz_1e21_V_per_m2": 4.04, "asymmetry": 0.65}, "Zn1": {"Vzz_1e21_V_per_m2": -4.21, "asymmetry": 0.65, "isotope": "67Zn", "quadrupole_coupling_size_MHz": 12.4, "highest_NQR_line_MHz": 3.48}, "Zn2": {"Vzz_1e21_V_per_m2": 4.44, "asymmetry": 0.76, "isotope": "67Zn", "quadrupole_coupling_size_MHz": 13.1, "highest_NQR_line_MHz": 3.6}, "Zn3": {"Vzz_1e21_V_per_m2": 4.34, "asymmetry": 0.49, "isotope": "67Zn", "quadrupole_coupling_size_MHz": 12.8, "highest_NQR_line_MHz": 3.68}, "Zn4": {"Vzz_1e21_V_per_m2": -3.95, "asymmetry": 0.93, "isotope": "67Zn", "quadrupole_coupling_size_MHz": 11.7, "highest_NQR_line_MHz": 3.12}, "Zn5": {"Vzz_1e21_V_per_m2": -2.93, "asymmetry": 0.49, "isotope": "67Zn", "quadrupole_coupling_size_MHz": 8.63, "highest_NQR_line_MHz": 2.48}}}, "ground_state": {"method": "r²SCAN", "program": "dft", "energy_above_hull_meV_per_atom": 63, "magnetic_order": "none"}, "notes_on_the_results": {"notes": ["At Cu, a coarser mesh of k-points changes the gradient by 5%.", "By Löwdin's projections, Cu's d orbitals hold 9.82 electrons, and dxy + dx²−y² − (dxz + dyz)/2 − dz² is −0.03, with z along the axis of Vzz. These counts move charge from anions to cations, so they compare only between sites with like neighbours, and to about 0.03 electron. A positive imbalance makes Vzz more positive, but uneven p orbitals, which aren't counted, often outweigh it.", "At Ag, Zn1, Zn2, Zn3, Zn4 and Zn5, a coarser mesh of k-points may change the gradient by up to a quarter, or by 0.04 × 10²¹ V/m² where it is small.", "Where the asymmetry is near 1, Vzz's sign and axis say little."]}, "run_times": {"this_property": ["r²SCAN single point with electric field gradients, 2 runs (12 atoms): 42 s (576 k-points) and 78 s (1,200 k-points) on 16 vCPUs (Intel Xeon).", "r²SCAN single point (12 atoms, 576 k-points): 87 s on 16 vCPUs (Intel Xeon).", "Together these used 55 vCPU-minutes."]}}